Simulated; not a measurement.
{"material": "amorphous Sn₀.₆Hf₀.₄O₁.₄₅N₀.₃₆ on GaN", "family": "amorphous insulators on GaN and silicon carbide", "design": {"channel": "GaN", "host": "Sn", "guest": "Hf", "share": 0.4, "nitrogen": 0.2}, "what": "one cell of amorphous Sn₀.₆Hf₀.₄O₁.₄₅N₀.₃₆", "formula": "Hf15Sn23N14O55", "method": "Quenched from the melt with the learned potential PET-MAD, which also gave the vibrations, and relaxed with its cell in r²SCAN (our DFT code). The gap with vibrations is from one snapshot, so its difference from the gap at rest is noisy. A gap is at Γ. It passes over one filled level for every 20 anions, and up to as many empty ones that are spread over fewer than ten atoms. The optical permittivity is from r²SCAN in VASP.", "check_against_measurements": {"summary": "Barriers for holes were compared with 18 photoemission values from three groups, mostly of simple oxides on GaN. A change of insulator within one group's values was 0.63 eV off, against 1.03 eV for predicting no change, but among the metal oxides alone it was hardly better than predicting no change. Barriers for electrons failed the same check (1.6 eV off, no better than no change), and oxynitrides, the interface's own dipole and the other properties are unchecked.", "properties": {"barrier for holes": {"bar": "missed, with an error in a change of 0.63 eV, where 0.5 was allowed and predicting no change gives 1.03", "least_change_taken_as_resolved": "0.65 eV"}}, "failed": {"barrier for electrons": "an error in a change of 1.63 eV, against a bar of 0.50 and 1.60 for predicting no change"}}, "caveats": ["By our own rule, a cell is partly crystallised if its cations' strongest Bragg peak is over half a perfect crystal's. Glassy ones have 0.15 to 0.4 of it, and some lie between.", "The hybrid's gaps of these glasses can miss those of real films by about 2 eV either way. Silica's is 9.9 eV against a measured 8.9 (Afanas'ev and Stesmans, 2000), and MgO's barriers on GaN are 2.3 eV for holes and 0.1 for electrons, against a measured 1.2 and 2.8 (Supardan and colleagues, 2019)."], "caution": "Some of these results are doubtful; see the notes after them.", "quench_ps": 14.4, "partly_crystallised": false, "density_g_cm3": 7.032, "optical_permittivity_zz": 4.758, "gap_ev": {"r2scan": 1.572, "hse06": 2.241, "dielectric_dependent_pbe0": 2.674, "dielectric_dependent_pbe0_with_vibrations": 2.54}, "cations": {"Hf": {"anions_around": 6.467, "median_bond_angstrom": 2.114}, "Sn": {"anions_around": 5.261, "median_bond_angstrom": 2.083}}, "largest_force_left_ev_angstrom": 0.058, "structure_from_learned_potential": {"lattice_angstrom": [[11.564, 0.0, 0.0], [0.0, 11.564, 0.0], [0.0, 0.0, 11.564]], "sites_fractional": [["O", 0.5588, 0.7726, 0.0725], ["Sn", 0.4969, 0.2825, 0.7934], ["O", 0.0684, 0.7348, 0.8417], ["O", 0.929, 0.8983, 0.8917], ["Hf", 0.263, 0.5761, 0.5193], ["Hf", 0.2633, 0.129, 0.7688], ["Hf", 0.244, 0.4103, 0.758], ["Sn", 0.6664, 0.0032, 0.3432], ["Sn", 0.9753, 0.5383, 0.6191], ["Sn", 0.685, 0.5641, 0.7478], ["N", 0.7246, 0.1252, 0.2234], ["O", 0.9232, 0.3234, 0.8532], ["O", 0.8473, 0.1352, 0.9962], ["O", 0.4307, 0.1143, 0.8367], ["O", 0.6968, 0.3084, 0.4868], ["O", 0.3152, 0.3864, 0.183], ["O", 0.0069, 0.4559, 0.2391], ["Sn", 0.956, 0.063, 0.3983], ["O", 0.2119, 0.5075, 0.3503], ["O", 0.3469, 0.2798, 0.696], ["O", 0.2728, 0.5799, 0.698], ["O", 0.4203, 0.5372, 0.443], ["O", 0.4371, 0.2936, 0.4968], ["Hf", 0.1557, 0.3587, 0.2492], ["O", 0.5248, 0.4022, 0.297], ["N", 0.5978, 0.8735, 0.4863], ["O", 0.5184, 0.8393, 0.8114], ["O", 0.8979, 0.3311, 0.0773], ["O", 0.219, 0.8204, 0.6888], ["N", 0.5203, 0.9364, 0.5636], ["O", 0.6707, 0.9677, 0.909], ["O", 0.2529, 0.6178, 0.1514], ["Sn", 0.6115, 0.2584, 0.2336], ["Sn", 0.8806, 0.1644, 0.1635], ["Sn", 0.0366, 0.8151, 0.4843], ["O", 0.7061, 0.8513, 0.2581], ["O", 0.1794, 0.9967, 0.8241], ["N", 0.0626, 0.7599, 0.3113], ["O", 0.8966, 0.2517, 0.5796], ["Sn", 0.1639, 0.7829, 0.1708], ["O", 0.1569, 0.2642, 0.8338], ["Sn", 0.9232, 0.727, 0.952], ["O", 0.3426, 0.6478, 0.9352], ["O", 0.7865, 0.7014, 0.8433], ["N", 0.7954, 0.0388, 0.4791], ["O", 0.8316, 0.5017, 0.6912], ["O", 0.8648, 0.634, 0.2512], ["Sn", 0.0169, 0.5889, 0.3443], ["Hf", 0.3829, 0.5239, 0.2662], ["N", 0.576, 0.1595, 0.6633], ["Sn", 0.8251, 0.0311, 0.8586], ["Sn", 0.3412, 0.8938, 0.585], ["Hf", 0.7667, 0.297, 0.933], ["N", 0.97, 0.223, 0.3164], ["O", 0.6679, 0.5622, 0.137], ["Sn", 0.6252, 0.7, 0.2282], ["Sn", 0.5625, 0.9976, 0.7624], ["O", 0.9298, 0.4758, 0.46], ["Hf", 0.2961, 0.4705, 0.0188], ["O", 0.6366, 0.6275, 0.3889], ["O", 0.9595, 0.5626, 0.0173], ["Sn", 0.2339, 0.6983, 0.8178], ["Sn", 0.8543, 0.3293, 0.4092], ["O", 0.0096, 0.7898, 0.0925], ["N", 0.2822, 0.8694, 0.0856], ["O", 0.451, 0.6922, 0.2546], ["Sn", 0.4851, 0.116, 0.515], ["Hf", 0.8836, 0.8154, 0.221], ["O", 0.7591, 0.182, 0.7938], ["O", 0.8695, 0.8178, 0.4167], ["Hf", 0.0276, 0.415, 0.9576], ["O", 0.9297, 0.9918, 0.2363], ["N", 0.3857, 0.3927, 0.8919], ["O", 0.1429, 0.3584, 0.0691], ["Sn", 0.0493, 0.9077, 0.7622], ["Hf", 0.649, 0.7869, 0.9249], ["Sn", 0.3908, 0.7341, 0.0837], ["Hf", 0.5516, 0.6907, 0.5173], ["Hf", 0.5537, 0.4136, 0.471], ["Hf", 0.2607, 0.2467, 0.5207], ["O", 0.2337, 0.4134, 0.5674], ["O", 0.7918, 0.7788, 0.0615], ["N", 0.3241, 0.0737, 0.5913], ["O", 0.7397, 0.9769, 0.697], ["Hf", 0.5827, 0.4779, 0.9916], ["O", 0.5842, 0.6197, 0.8809], ["N", 0.635, 0.3875, 0.8291], ["Sn", 0.8333, 0.4917, 0.1443], ["N", 0.5274, 0.1161, 0.3466], ["N", 0.083, 0.6379, 0.5173], ["O", 0.2097, 0.244, 0.3618], ["O", 0.5723, 0.5278, 0.6082], ["Hf", 0.7809, 0.8574, 0.5712], ["O", 0.1376, 0.1885, 0.6266], ["O", 0.763, 0.469, 0.9771], ["O", 0.1679, 0.5074, 0.896], ["O", 0.9626, 0.0771, 0.7533], ["Sn", 0.0064, 0.2456, 0.7222], ["O", 0.6863, 0.7159, 0.6311], ["O", 0.0906, 0.9785, 0.4589], ["Sn", 0.749, 0.1583, 0.6143], ["O", 0.62, 0.3096, 0.0625], ["O", 0.0621, 0.4224, 0.7101], ["O", 0.3684, 0.7313, 0.5211], ["O", 0.4481, 0.5371, 0.0919], ["O", 0.7623, 0.3792, 0.2683], ["N", 0.9502, 0.8396, 0.6356]]}, "structure_after_r2scan": {"lattice_angstrom": [[11.727, -0.085, -0.015], [-0.085, 11.263, 0.152], [-0.015, 0.152, 11.594]], "sites_fractional": [["O", 0.5593, 0.7726, 0.0758], ["Sn", 0.4975, 0.2785, 0.7968], ["O", 0.0736, 0.7338, 0.8416], ["O", 0.9289, 0.8967, 0.8847], ["Hf", 0.2633, 0.5777, 0.5268], ["Hf", 0.268, 0.1188, 0.7655], ["Hf", 0.2426, 0.4085, 0.7636], ["Sn", 0.6661, 0.0029, 0.3402], ["Sn", 0.9729, 0.5468, 0.6185], ["Sn", 0.6871, 0.5634, 0.7506], ["N", 0.7216, 0.1274, 0.2203], ["O", 0.9269, 0.3213, 0.8553], ["O", 0.8404, 0.1299, 0.9951], ["O", 0.4339, 0.1044, 0.8351], ["O", 0.6985, 0.3161, 0.4893], ["O", 0.3058, 0.3818, 0.1881], ["O", 0.0047, 0.4576, 0.2346], ["Sn", 0.9514, 0.0656, 0.3965], ["O", 0.1989, 0.5067, 0.3518], ["O", 0.3502, 0.2819, 0.7044], ["O", 0.2615, 0.5829, 0.7056], ["O", 0.4045, 0.523, 0.4407], ["O", 0.4433, 0.296, 0.4998], ["Hf", 0.1445, 0.3492, 0.2532], ["O", 0.523, 0.4062, 0.2942], ["N", 0.6076, 0.877, 0.4723], ["O", 0.5206, 0.8287, 0.8147], ["O", 0.8911, 0.3288, 0.0774], ["O", 0.2183, 0.8341, 0.6815], ["N", 0.5184, 0.9215, 0.5497], ["O", 0.6715, 0.9648, 0.9008], ["O", 0.2509, 0.6189, 0.151], ["Sn", 0.6095, 0.2608, 0.2374], ["Sn", 0.8768, 0.1624, 0.1613], ["Sn", 0.0514, 0.8211, 0.4787], ["O", 0.7087, 0.8451, 0.2575], ["O", 0.175, 0.9933, 0.834], ["N", 0.0641, 0.7651, 0.3047], ["O", 0.9004, 0.2534, 0.5785], ["Sn", 0.1655, 0.7865, 0.164], ["O", 0.1565, 0.2593, 0.8337], ["Sn", 0.9271, 0.7259, 0.9497], ["O", 0.3382, 0.6531, 0.9344], ["O", 0.7885, 0.6945, 0.8475], ["N", 0.7932, 0.0475, 0.4746], ["O", 0.8284, 0.5027, 0.6844], ["O", 0.8671, 0.6337, 0.2535], ["Sn", 0.0278, 0.5883, 0.3427], ["Hf", 0.3734, 0.5211, 0.269], ["N", 0.5788, 0.156, 0.6626], ["Sn", 0.825, 0.0304, 0.8535], ["Sn", 0.3114, 0.8947, 0.5304], ["Hf", 0.7682, 0.2973, 0.9309], ["N", 0.9661, 0.229, 0.3132], ["O", 0.6662, 0.5645, 0.1401], ["Sn", 0.6171, 0.695, 0.2389], ["Sn", 0.5602, 0.988, 0.7543], ["O", 0.9317, 0.4811, 0.459], ["Hf", 0.2966, 0.4634, 0.022], ["O", 0.6177, 0.6184, 0.4021], ["O", 0.9592, 0.5584, 0.017], ["Sn", 0.2417, 0.7166, 0.8115], ["Sn", 0.8541, 0.3331, 0.4088], ["O", 0.0114, 0.7907, 0.0889], ["N", 0.2894, 0.877, 0.0869], ["O", 0.4453, 0.6934, 0.2563], ["Sn", 0.4884, 0.1138, 0.515], ["Hf", 0.885, 0.8145, 0.2175], ["O", 0.7613, 0.1866, 0.7901], ["O", 0.8798, 0.8297, 0.4123], ["Hf", 0.0299, 0.4058, 0.9648], ["O", 0.9309, 0.9974, 0.231], ["N", 0.3902, 0.3881, 0.9012], ["O", 0.135, 0.3359, 0.0777], ["Sn", 0.0503, 0.9079, 0.7579], ["Hf", 0.6534, 0.782, 0.9316], ["Sn", 0.3917, 0.7359, 0.082], ["Hf", 0.551, 0.7094, 0.536], ["Hf", 0.5561, 0.4299, 0.4683], ["Hf", 0.2689, 0.2464, 0.5237], ["O", 0.2359, 0.4114, 0.5766], ["O", 0.7973, 0.7812, 0.058], ["N", 0.3321, 0.0729, 0.5925], ["O", 0.745, 0.9783, 0.6909], ["Hf", 0.5785, 0.4751, 0.9976], ["O", 0.5859, 0.6172, 0.8825], ["N", 0.6343, 0.3867, 0.8328], ["Sn", 0.8329, 0.4957, 0.1441], ["N", 0.5312, 0.1201, 0.3467], ["N", 0.0871, 0.6405, 0.5158], ["O", 0.205, 0.2397, 0.3708], ["O", 0.5706, 0.5317, 0.6149], ["Hf", 0.7921, 0.862, 0.567], ["O", 0.1449, 0.184, 0.6312], ["O", 0.7583, 0.4703, 0.9819], ["O", 0.1689, 0.4964, 0.9046], ["O", 0.9625, 0.0783, 0.7511], ["Sn", 0.0121, 0.2474, 0.7198], ["O", 0.6937, 0.7238, 0.6366], ["O", 0.0908, 0.9934, 0.4519], ["Sn", 0.7485, 0.164, 0.6122], ["O", 0.6151, 0.3044, 0.0642], ["O", 0.0611, 0.4265, 0.707], ["O", 0.3782, 0.7145, 0.5516], ["O", 0.4442, 0.5381, 0.0931], ["O", 0.76, 0.3829, 0.2696], ["N", 0.9577, 0.8411, 0.6279]]}, "notes_on_the_results": {"known_limit": "Against 12 measured cases on GaN and SiC, ten of this method's conduction edges were within about 0.8 eV, as often high as low. MgO's was about 3 eV too low, and that of an oxide of Al and Ti 1.5 eV too high. So a change in the barrier for electrons between insulators was no better than predicting none. "}, "run_times": ["r²SCAN and HSE06 on the channel's crystal in our DFT code (4 atoms): 11 s on 16 vCPUs (Intel Xeon).", "melt, quench and vibrations of the glass with PET-MAD, 6 runs (107 atoms): 2,401 to 2,571 s each on 4 vCPUs (AMD EPYC).", "r²SCAN relaxation of the glass in our DFT code, 6 runs (107 atoms): 187 to 703 s each on 16 vCPUs (Intel Xeon).", "levels of the glass in our DFT code, once with HSE06 and twice with dielectric-dependent PBE0, 6 runs (107 atoms): 375 to 945 s each on 16 vCPUs (AMD EPYC, Intel Xeon).", "melt and quench of the insulator on the channel with PET-MAD, 10 runs (289 atoms): 753 to 5,205 s each on 16 vCPUs (AMD EPYC, Intel Xeon).", "r²SCAN relaxation of the stack in our DFT code, 10 runs (379 atoms): 431 to 2,331 s each on 16 vCPUs (AMD EPYC, Intel Xeon)."]}